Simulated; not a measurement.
{"step": "SiI3* → SiI2* + I*", "face": "NbSi₂(10-12)", "about": "Part of a network of reactions for the thermal atomic layer deposition of NbSi2 on itself. The slab was cut from the crystal at rev-vdW-DF2's lattice (a = 4.810, c = 6.607 Å), and is 7.6 Å thick, with its lowest 52% of atoms held and Si outermost. In rev-vdW-DF2 it had the lowest surface energy, by only 1 to 3%, of 24 endings of 6 low-index faces that aren't polar, each in its smallest cell, at chemical potentials midway between those of the film's equilibria with its two neighbouring solids. In rev-vdW-DF2's tests of this slab with Cl, CO and an adatom, a finer k-mesh than the energies' moved an energy of adsorption by up to 0.006 eV (0.5%), a wider cell (where the site was the same) by 0.01 eV (1.0%), and more held layers by 0.03 eV (2.5%), where the percentages are of those energies' mean size.", "method": "Plane-wave PAW DFT in our DFT code. rev-vdW-DF2 made the structures and vibrations, from starts that learned potentials proposed, and r²SCAN+rVV10, optB88-vdW and RPBE are single points on those structures. optB88-vdW is close kin to rev-vdW-DF2, so their agreement shows little, and RPBE has no dispersion, so it binds large fragments too weakly. A star marks what is adsorbed. Each fragment is alone in its cell on a clean face, where a film that grows is crowded and rough. Energies are electronic, with no zero-point energy unless they say so. The slab is Nb27Si60, with its lowest 45 atoms held, in a cell of 1.53 nm² by 25 Å, with a dipole correction. Its k-mesh is 2×2 shifted for structures and 3×3 shifted for energies, which are extrapolated from a Gaussian smearing of 0.2 eV. Each energy had a search for lower electronic states. rev-vdW-DF2's also tested for a magnet, and the other methods have spin only where it found one. Wavenumbers are with the slab held still, so by the reduced mass the stretch of a bond to one of its atoms is too low, by up to about half where that atom is much the lighter. Reactants and products are each at their lowest found, and apart, from runs that aren't among those timed here. Atoms count as bonded within 1.22 times the sum of their covalent radii plus 0.1 Å, and hollows of different stacking aren't told apart.", "search": "The learned potential PET-MAD began 18 scans and 40 guesses with the bonds half made, and refined the lowest, which it also tried at 24 other places. Another learned potential climbed from 32 copies of the lowest tops. DFT tried 4 of the lowest paths, and a lower one may exist. Moves between sites and conformers are taken to be faster than the step. One calculator jumped between all these structures, which is the likely cause of any warning on its trajectory's energy.", "known_errors": ["Against 15 barriers of small molecules on Ru, Rh, Ir and NiAl, derived from measurements (three are those of functionals that match molecular beams, one of them RPBE), the mean absolute error was 0.41 eV (46% of the mean size) in rev-vdW-DF2, 0.50 (55%) in r²SCAN+rVV10, 0.35 (39%) in optB88-vdW and 0.16 (18%) in RPBE. On average rev-vdW-DF2 put the 7 from the gas 0.56 eV (77%) too low, the 5 splittings on the surface 0.29 eV (31%) too low and the 3 recombinations 0.28 eV (22%) too high. In rev-vdW-DF2, 29 differences between them of over 0.2 eV (0.87 on average) were 58% off, and 86% had the right sign. So rev-vdW-DF2 missed our pass mark (0.2 eV and 25%, with differences under 50% off and 85% right in sign). RPBE met it. Trends between faces are barely tested. No measured case had a halogen, a precursor or a large ligand, or was on Mo or a silicide.", "A random 162 steps were searched again on PET-MAD alone, about three times as hard and from another seed. In rev-vdW-DF2 its top was over 0.1 eV lower (about 14% of a typical barrier) in 24, and that much higher in 11. Only 10 of the lower ones were converged saddles that lead to the products, and those were at most 0.5 eV lower.", "As a test of the program alone, VASP made r²SCAN+rVV10 single points on the same structures for 1099 steps of smaller fragments without spin. Its barriers differed from our DFT code's by a mean 0.004 eV (0.6% of their mean size), and by at most 0.03."], "outcome": "The top is a saddle that was converged on DFT's forces, with a negative curvature along its mode. DFT relaxations from its two sides gave the structures before and after it. Those could stop at 0.05 eV/Å, so either may be a shelf and no true minimum.", "top_above_the_reactants_eV": {"rev-vdW-DF2": 0.07, "r²SCAN+rVV10": 0.06, "optB88-vdW": 0.07, "RPBE": 0.09, "range": "0.03 eV, of values near zero (0.01 eV without RPBE)"}, "reaction_energy_eV": {"rev-vdW-DF2": -0.62, "r²SCAN+rVV10": -0.92, "optB88-vdW": -0.49, "RPBE": -0.54, "range": "0.43 eV, 67% of their mean size (0.43 eV without RPBE)", "signs": "agree"}, "rates": {"about": "By transition-state theory, at kT/h over the highest in free energy of the top and the two sides, with no tunnelling, diffusion or count of equivalent paths. Where two fragments meet, a constant is per site, and is to be multiplied by both coverages. The adsorbate's atoms vibrate harmonically on a rigid slab, with imaginary modes and those under 50 cm⁻¹ raised to that, which understates the entropy of what is loosely bound.", "°C": [200, 300, 400], "forward": {"rev-vdW-DF2_zero_point_change_to_the_top_eV": -0.01, "rev-vdW-DF2_prefactor_over_the_top_at_300_°C_per_s": "2.8e+12", "log10_rate_constant_per_s": {"rev-vdW-DF2": [11.8, 11.9, 12.0], "r²SCAN+rVV10": [11.9, 12.0, 12.1], "optB88-vdW": [11.8, 11.9, 12.0], "RPBE": [11.6, 11.7, 11.8], "range": [0.3, 0.3, 0.3], "range_without_RPBE": [0.1, 0.1, 0.1]}}, "backward": {"rev-vdW-DF2_zero_point_change_to_the_top_eV": 0.0, "rev-vdW-DF2_prefactor_over_the_top_at_300_°C_per_s": "4.0e+12", "log10_rate_constant_per_s": {"rev-vdW-DF2": [5.3, 6.6, 7.5], "r²SCAN+rVV10": [2.1, 4.0, 5.3], "optB88-vdW": [6.6, 7.7, 8.4], "RPBE": [5.9, 7.1, 7.9], "range": [4.5, 3.7, 3.1], "range_without_RPBE": [4.5, 3.7, 3.1]}}}, "in_rev-vdW-DF2": {"apart": {"SiI3*": "I to 1 Nb and 1 Si; Si to 1 Nb", "I*": "I to 1 Nb and 1 Si", "SiI2*": "I to 1 Nb; Si to 1 Nb and 3 Si"}, "along_the_path": {"before": {"eV_against_the_top_on_the_structures_mesh": -0.06, "parting_I1–Si2_Å": 2.74, "bonded": "I to 1 Nb and 1 Si; Si to 1 Nb"}, "top": {"eV_against_the_top_on_the_structures_mesh": 0.0, "parting_I1–Si2_Å": 3.25, "bonded": "I to 1 Nb and 1 Si; Si to 1 Nb"}, "after": {"eV_against_the_top_on_the_structures_mesh": -0.14, "parting_I1–Si2_Å": 4.25, "bonded": "I to 1 Nb and 1 Si; Si to 1 Nb and 1 Si"}}, "at_the_top": {"bonds_to_the_slab_Å": {"I1–Si(s)": [2.79], "I1–Nb(s)": [3.06], "Si2–Nb(s)": [2.51]}, "own_bonds_Å": {"Si2–I3": 2.51, "Si2–I4": 2.51}, "bader_charge_e": -0.52, "bader_charges_e": {"I1": -0.37, "Si2": 0.7, "I3": -0.42, "I4": -0.42}, "work_function_eV": {"clean": 4.98, "with_it": 5.0}, "d_band_centre_of_the_bonded_atoms_when_clean_eV": 0.62, "largest_move_of_a_slab_atom_Å": 0.17, "wavenumbers_cm-1": "46i 17 20 29 50 57 66 81 103 118 319 374", "structure_Å": "I1 0.00 0.00 1.79; Si2 2.20 -2.38 1.75; I3 3.85 -1.32 3.31; I4 1.17 -4.18 3.17; Nb(s) 0.81 0.60 -1.09; Si(s) -1.64 -0.51 -0.41; Nb(s) 2.22 -2.32 -0.76"}}, "doubts": ["Some of these results are doubtful; see the notes after them."], "notes_on_the_results": {"doubts": ["SiI2* moves distant atoms of the slab by up to 0.8 Å, so its energy may include a change of the face itself."]}, "run_times": ["a search for a fragment's poses with the learned potential PET-MAD (91 atoms): 498 s on 16 vCPUs (AMD EPYC).", "a search for a step's saddles with the learned potential PET-MAD (91 atoms): 863 s on 16 vCPUs (Intel Xeon).", "rev-vdW-DF2 search for a saddle and its ends in our DFT code, with the learned potential PET-MAD choosing the steps, 2 runs (91 atoms): 571 to 1,350 s each on 16 vCPUs (AMD EPYC, Intel Xeon).", "rev-vdW-DF2 relaxation of a slab in our DFT code (87 atoms): 33 s on 16 vCPUs (AMD EPYC).", "rev-vdW-DF2 single point on a slab in our DFT code, with a search for lower electronic states, 3 runs (87 to 91 atoms): 16 to 291 s each on 16 vCPUs (AMD EPYC).", "r²SCAN+rVV10 single point on a slab in our DFT code, with a search for lower electronic states, 2 runs (87 to 91 atoms): 89 to 459 s each on 16 vCPUs (AMD EPYC, Intel Xeon).", "optB88-vdW single point on a slab in our DFT code, with a search for lower electronic states, 2 runs (87 to 91 atoms): 36 to 48 s each on 16 vCPUs (AMD EPYC).", "RPBE single point on a slab in our DFT code, with a search for lower electronic states, 2 runs (87 to 91 atoms): 24 to 32 s each on 16 vCPUs (AMD EPYC).", "searches for saddles and their ends with a learned potential, and not DFT (91 atoms): 21 s on one shared H100.", "rev-vdW-DF2 force constants of an adsorbate by finite differences in our DFT code (91 atoms): 236 s on 16 vCPUs (AMD EPYC)."]}